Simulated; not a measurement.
{"formula": "Ba2NiCuZn6", "space_group": "Fm-3m", "property": "Bader charges", "method": {"name": "r²SCAN, with Bader's analysis of the density", "program": "our DFT code", "known_error": "In our tests on over 100 crystals, our DFT code's and VASP's mean charges of an element differed by 0.01 e in the median, and by about 0.3 e at most, in perchlorates, where our DFT code's match a calculation with all the electrons."}, "notes": ["A Bader charge is not an oxidation state: in a salt it's usually smaller, and in an alloy it also counts how the atoms share the space.", "Our own script averages the atoms' charges, and gives any maximum of the density on a bond between two like atoms of a non-metal or metalloid to those atoms.", "Electrons between the atoms, as in an electride, count as an atom's unless the density has a maximum there."], "structure": {"cell": {"a": 9.504}, "sites": [["Ba", "8c", 0.25, 0.25, 0.25], ["Ni", "4a", 0, 0, 0], ["Cu", "4b", 0.5, 0.5, 0.5], ["Zn", "24e", 0.2464, 0, 0]], "relaxed_in": "r²SCAN", "starting_structure": "a calculated one from the Alexandria database"}, "values": {"mean_charges_e": {"Ba": 1.16, "Ni": -0.66, "Cu": -0.59, "Zn": -0.18}, "mean_basin_volumes_Å3": {"Ba": 27.1, "Ni": 16.3, "Cu": 17.2, "Zn": 21.2}}, "ground_state": {"method": "r²SCAN", "program": "our DFT code", "energy_above_hull_meV_per_atom": 76, "magnetic_order": "none"}, "run_times": {"this_property": ["Our DFT code, r²SCAN single point with Bader charges (10 atoms, 432 k-points): 29 s on 4 vCPUs (AMD EPYC)."]}}